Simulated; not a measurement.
{"formula": "InAl3As4", "space_group": "P-43m", "property": "a dopant's or impurity's charge states, levels and formation energy", "of": {"defect": "Rh on In's site"}, "series": ["Guests on In's site in InAl3As4 (P-43m)", "Rh on In's site in different crystals"], "results": {"r²SCAN": {"method": {"name": "r²SCAN supercell at one k-point, searched from several starting structures in PBEsol, corrected for its size, and set against HSE06's band edges, with the energies of the states that are stable or nearly so from a larger supercell of 96 atoms", "program": "VASP 6.6.1 for the supercells and the alignment of the band edges, and our DFT code for the host's permittivities, gap in HSE06 and competing phases, with our own scripts for the search, the relaxations and the size correction", "known_error": "As it's run here, against 33 measured levels of 4d and 5d metals on a site (21 in Si or Ge), this method was 0.18 eV off on average, or 14% of the gap (35% at worst), and mostly too high, where guessing mid-gap is 26% off. Any that it didn't find in the gap (5) count as at its edge. That passed our mark. The tests of the method as it's run here weren't blind: the calculation, and our rules for which values count, were refined after results on those cases had been seen, though nothing was fitted to them. Formation energies were checked only for 8 interstitial 3d metals in Si, and were 0.43 eV (16%) from measured ones on average, and mostly too low.", "formation_energies": "They are VASP's, all lowered by 0.02 eV, which is our DFT code's difference from it on single points at a charge of −1, each with its own elements. That is because VASP's PAW files here are lighter."}, "values": {"host_band_gap_in_HSE06_eV": 2.15, "stable_charges": [2, 1, 0, -1, -2], "transition_levels": [{"charges": "+2/+1", "above_valence_band_eV": 0.2, "below_conduction_band_eV": 1.95}, {"charges": "+1/0", "above_valence_band_eV": 0.73, "below_conduction_band_eV": 1.42}, {"charges": "0/-1", "above_valence_band_eV": 1.04, "below_conduction_band_eV": 1.11}, {"charges": "-1/-2", "above_valence_band_eV": 2.1, "below_conduction_band_eV": 0.05}], "formation_energy_with_fermi_level_at_valence_band_top_eV": {"+2": 1.89, "+1": 2.09, "0": 2.82, "-1": 3.86, "-2": 5.96, "-3": 8.64}, "formation_energy_with_fermi_level_in_mid_gap_eV": 2.78, "growth_for_these_energies": {"favours_the_defect": "most", "chemical_potentials_from_elements_at_0_K_eV": {"Rh": -1.3, "In": -0.56}, "in_equilibrium_with": ["the phases into which the crystal would decompose, in its place", "solid InAs from the Materials Project", "solid RhAs₃ from the Materials Project", "solid AlAs from the Materials Project", "solid RhAl from the Materials Project"]}, "unpaired_electrons": {"+2": 0, "+1": 1, "0": null, "-1": 3, "-2": 2}, "capture_of_a_carrier": {"charge_before": 0, "captures": "electron", "zero_phonon_line_eV": 1.11, "relaxation_energy_eV": 0.22, "mean_phonon_energy_meV": 29, "huang_rhys_factor": 7.6, "classical_barrier_to_nonradiative_capture_eV": 0.91, "emission_peak_if_radiative_eV": 0.89, "emission_width_at_300_K_eV": 0.26}}, "bader_charges": {"method": "Bader's partition of r²SCAN's density in our DFT code, on VASP's structures and spins, in units of e. They are usually much smaller than formal charges.", "by_the_cell's_charge": {"+2": {"guest": -0.02, "atom_that_it_replaces": 0.83, "nearest_neighbours": [{"element": "As", "count": 4, "mean_charge": -1.26, "in_the_perfect_crystal": -1.78}]}, "+1": {"guest": -0.01, "atom_that_it_replaces": 0.83, "nearest_neighbours": [{"element": "As", "count": 4, "mean_charge": -1.4, "in_the_perfect_crystal": -1.78}]}, "0": {"guest": 0.01, "atom_that_it_replaces": 0.83, "nearest_neighbours": [{"element": "As", "count": 4, "mean_charge": -1.54, "in_the_perfect_crystal": -1.78}]}, "−1": {"guest": 0.03, "atom_that_it_replaces": 0.83, "nearest_neighbours": [{"element": "As", "count": 4, "mean_charge": -1.69, "in_the_perfect_crystal": -1.78}]}, "−2": {"guest": -0.11, "atom_that_it_replaces": 0.83, "nearest_neighbours": [{"element": "As", "count": 4, "mean_charge": -1.77, "in_the_perfect_crystal": -1.78}]}}}, "second_code": {"method": "Our DFT code repeated the stable states in r²SCAN as single points on VASP's structures and spins, with its own PAW files and its own energies of the elements. It then searched each for a lower electronic state, with the spin free and the atoms held. The structures, the band edges, any change in a larger supercell and any hydrogen-like estimate are taken from the first calculation, so those aren't checked.", "levels_above_valence_band": {"(+2/+1)": {"VASP_eV": 0.2, "dft_eV": 0.2, "difference_as_percent_of_the_gap": 0.0}, "(+1/0)": {"VASP_eV": 0.73, "dft_eV": 0.73, "difference_as_percent_of_the_gap": -0.1}, "(0/−1)": {"VASP_eV": 1.04, "dft_eV": 1.03, "difference_as_percent_of_the_gap": -0.4}, "(−1/−2)": {"VASP_eV": 2.1, "dft_eV": 2.09, "difference_as_percent_of_the_gap": -0.4}}, "formation_energy_from_the_elements_in_mid_gap": {"VASP_eV": 2.06, "dft_eV": 2.04, "difference_as_percent": -0.8}, "search_by_charge": {"+2": "It found no state more than 0.05 eV lower.", "+1": "It found no state more than 0.05 eV lower.", "0": "It found no state more than 0.05 eV lower.", "−1": "It found no state more than 0.05 eV lower.", "−2": "It found no state more than 0.05 eV lower."}}, "g0w0": {"method": "Our DFT code ran G₀W₀ from r²SCAN, without spin–orbit coupling, on the host's own cell, with a k-mesh of 3×3×3, and on the defect's closed shells, with the supercell's 48 sites and one k-point. A closed shell's quasiparticle gives the level with the atoms held, and our own code corrects that for the cell's size, taking its charge as a point. VASP's energy of the relaxation that follows is added where an electron leaves, and subtracted where one arrives. A level that takes several electrons at once is the mean of its steps. These levels weren't converged in the cell's size or checked against measurements, and a d or f level can depend strongly on the functional from which G₀W₀ starts.", "host's_gap_eV": 2.34, "levels": {"(+2/+1)": {"r²SCAN's_level_as_percent_of_HSE06's_gap": 9, "G₀W₀'s_level_above_its_valence_band_eV": 0.23, "as_percent_of_its_gap": 10, "steps": [{"from_charge": 2, "to_charge": 1, "G₀W₀'s_level_with_the_atoms_held_eV": 0.31, "r²SCAN's_relaxation_energy_eV": 0.18, "change_in_a_larger_supercell_eV": 0.1}]}}}}, "HSE06": {"method": {"name": "HSE06 supercell at one k-point, with the atoms relaxed from where r²SCAN left them after a search in PBEsol, and corrected for its size, with r²SCAN's changes of energy in a larger supercell of 96 atoms", "program": "Our DFT code, after the semilocal runs in VASP 6.6.1, with our own scripts for the search, the relaxations and the size correction", "known_error": "As it's run here, against 33 measured levels of 4d and 5d metals on a site (21 in Si or Ge), this method was 0.12 eV off on average, or 10% of the gap (32% at worst), and mostly too high, where guessing mid-gap is 26% off. Any that it didn't find in the gap (6) count as at its edge. That passed our mark. The tests of the method as it's run here weren't blind: the calculation, and our rules for which values count, were refined after results on those cases had been seen, though nothing was fitted to them."}, "values": {"host_band_gap_eV": 2.15, "stable_charges": [2, 1, 0, -1, -2], "transition_levels": [{"charges": "+2/+1", "above_valence_band_eV": 0.06, "below_conduction_band_eV": 2.09}, {"charges": "+1/0", "above_valence_band_eV": 0.61, "below_conduction_band_eV": 1.55}, {"charges": "0/-1", "above_valence_band_eV": 0.9, "below_conduction_band_eV": 1.25}, {"charges": "-1/-2", "above_valence_band_eV": 2.04, "below_conduction_band_eV": 0.12}], "capture_of_a_carrier": {"charge_before": 0, "captures": "electron", "zero_phonon_line_eV": 1.25, "relaxation_energy_eV": 0.24, "mean_phonon_energy_meV": 27, "huang_rhys_factor": 8.7, "classical_barrier_to_nonradiative_capture_eV": 1.08, "emission_peak_if_radiative_eV": 1.01, "emission_width_at_300_K_eV": 0.27}}}, "DD-RSH-CAM": {"method": {"name": "DD-RSH-CAM supercell at one k-point, with the atoms relaxed from where r²SCAN left them after a search in PBEsol, and corrected for its size, with r²SCAN's changes of energy in a larger supercell of 96 atoms", "program": "Our DFT code, after the semilocal runs in VASP 6.6.1, with our own scripts for the search, the relaxations and the size correction", "known_error": "As it's run here, against 31 measured levels of 4d and 5d metals on a site (21 in Si or Ge), this method was 0.17 eV off on average, or 13% of the gap (32% at worst), and mostly too high, where guessing mid-gap is 25% off. Any that it didn't find in the gap (6) count as at its edge. That passed our mark. It gave no value for 2 more. The tests of the method as it's run here weren't blind: the calculation, and our rules for which values count, were refined after results on those cases had been seen, though nothing was fitted to them."}, "values": {"host_band_gap_eV": 2.26, "stable_charges": [2, 1, 0, -1, -2], "transition_levels": [{"charges": "+2/+1", "above_valence_band_eV": 0.08, "below_conduction_band_eV": 2.17}, {"charges": "+1/0", "above_valence_band_eV": 0.57, "below_conduction_band_eV": 1.68}, {"charges": "0/-1", "above_valence_band_eV": 0.81, "below_conduction_band_eV": 1.45}, {"charges": "-1/-2", "above_valence_band_eV": 2.12, "below_conduction_band_eV": 0.14}], "capture_of_a_carrier": {"charge_before": 0, "captures": "electron", "zero_phonon_line_eV": 1.45, "relaxation_energy_eV": 0.25, "mean_phonon_energy_meV": 27, "huang_rhys_factor": 9.5, "classical_barrier_to_nonradiative_capture_eV": 1.4, "emission_peak_if_radiative_eV": 1.19, "emission_width_at_300_K_eV": 0.28}}}}, "agreement": "The functionals r²SCAN, HSE06 and DD-RSH-CAM agree that this defect can turn positive (a donor level) or negative (an acceptor level), and that it is stable at a charge of +2, +1, 0, −1 and −2. A level counts here however deep it is, and needn't dope the crystal. Of the levels that can be compared, (0/−1) differs most: r²SCAN, HSE06 and DD-RSH-CAM put it 48%, 42% and 36% of the way up their gaps, and differ by 12% of the gap. These results aren't independent: the hybrids start from r²SCAN's structures and spins, or from each other's, and try no other charge, and r²SCAN takes HSE06's band edges.", "formation_energy_from_the_elements_in_mid_gap": {"about": "The guest comes from its element at 0 K, and any atom that it replaces returns to its own, so no compound limits their chemical potentials. The Fermi level is in the middle of HSE06's gap, and each method has its own lowest charge there. The elements have r²SCAN's structures and magnetic orders in each method, but for weak moments and moves worth under 0.05 eV, and any change that r²SCAN found in a larger supercell is added in each. Unless it's noted otherwise, the r²SCAN and rev-vdW-DF2 values are VASP's, shifted by our DFT code's difference from it on single points in r²SCAN. The HSE06 value comes from the same code and supercells as its levels, with no dispersion forces. The rev-vdW-DF2 value comes from single points in VASP on r²SCAN's structures and spins, at each charge within 0.5 eV of the lowest in r²SCAN. HSE06's and rev-vdW-DF2's formation energies haven't been checked against measurements. The charge in mid-gap is −1 in r²SCAN, −1 in HSE06, 0 in rev-vdW-DF2. HSE06's value rests on elemental Rh, and a hybrid is poorly suited to a metal with partly filled d bands.", "r²SCAN": {"program": "VASP, shifted towards our DFT code", "charge": -1, "energy_eV": 2.04}, "HSE06": {"program": "our DFT code", "charge": -1, "energy_eV": 1.54, "by_charge_with_fermi_level_at_valence_band_top_eV": {"+2": 1.04, "+1": 1.1, "0": 1.71, "−1": 2.61, "−2": 4.65}}, "rev-vdW-DF2": {"program": "VASP, shifted towards our DFT code", "charge": 0, "energy_eV": 1.86}, "agreement": {"on_the_sign": "they agree", "spread_eV": 0.5, "spread_as_percent_of_the_mean_size": 28}}, "explaining_quantities": {"about": "These are for the first supercell, and the charges that came out stable, except those whose energy is only an estimate. Each functional relaxes from the last one's structure, and stops once it's predicted to gain under 8 meV more (16 in r²SCAN, after its first step), so distances may be a few hundredths of an Å off its own minimum, or still the last one's. One k-point can split bonds that should be equal, by as much as 6% for a soft centre in a narrow gap, and so a splitting of that size doesn't show a real distortion. A guest's move off its site may be false too. Orbitals are Kohn–Sham ones at the supercell's one k-point, which misses the band edges, and count from that functional's own valence-band top with no correction for the cell's charge, so they aren't transition levels. The nearest atoms needn't all be bonded.", "host_band_edges_on_r²SCAN's_structure_with_the_mean_potentials_aligned": {"r²SCAN": {"valence_band_top_eV": 0.0, "conduction_band_bottom_eV": 1.87}, "HSE06": {"valence_band_top_eV": -0.21, "conduction_band_bottom_eV": 1.94}}, "host_static_permittivity_in_r²SCAN_principal_values": [11.2, 11.2, 11.2], "r²SCAN": {"moments_and_shares": "within VASP's atomic spheres", "nearest_atoms_of_the_replaced_atom_Å": {"As": [2.61, 2.61, 2.61, 2.61]}, "by_charge": {"+2": {"nearest_atoms_Å": {"As": [2.4, 2.4, 2.41, 2.41]}, "guest_off_its_site_Å": 0.02, "largest_move_of_a_host_atom_Å": 0.22, "the_cell's_moment_μB": 0, "highest_filled_orbital": {"eV": -0.5, "percent_on_the_guest": 4}, "lowest_empty_orbital": {"eV": 0.36, "percent_on_the_guest": 47}}, "+1": {"nearest_atoms_Å": {"As": [2.41, 2.42, 2.42, 2.43]}, "guest_off_its_site_Å": 0.06, "largest_move_of_a_host_atom_Å": 0.24, "the_cell's_moment_μB": 1, "moment_on_the_guest_μB": 0.43, "highest_filled_orbital": {"eV": 0.17, "percent_on_the_guest": 44}, "lowest_empty_orbital": {"eV": 0.64, "percent_on_the_guest": 48}}, "0": {"is_settled": false, "nearest_atoms_Å": {"As": [2.44, 2.44, 2.44, 2.44]}, "guest_off_its_site_Å": 0.01, "largest_move_of_a_host_atom_Å": 0.2, "the_cell's_moment_μB": 2, "moment_on_the_guest_μB": 0.95, "highest_filled_orbital": {"eV": 0.44, "percent_on_the_guest": 45}, "lowest_empty_orbital": {"eV": 0.87, "percent_on_the_guest": 50}}, "-1": {"nearest_atoms_Å": {"As": [2.46, 2.46, 2.46, 2.46]}, "guest_off_its_site_Å": 0.0, "largest_move_of_a_host_atom_Å": 0.15, "the_cell's_moment_μB": 3, "moment_on_the_guest_μB": 1.48, "highest_filled_orbital": {"eV": 0.66, "percent_on_the_guest": 48}, "lowest_empty_orbital": {"eV": 1.48, "percent_on_the_guest": 64}}, "-2": {"nearest_atoms_Å": {"As": [2.43, 2.43, 2.46, 2.46]}, "guest_off_its_site_Å": 0.18, "largest_move_of_a_host_atom_Å": 0.26, "the_cell's_moment_μB": 2, "moment_on_the_guest_μB": 1.09, "highest_filled_orbital": {"eV": 1.32, "percent_on_the_guest": 65}, "lowest_empty_orbital": {"eV": 1.99, "percent_on_the_guest": 66}}}}, "HSE06": {"moments_and_shares": "Hirshfeld's and Voronoi's, in our DFT code", "nearest_atoms_of_the_replaced_atom_Å": {"As": [2.6, 2.6, 2.6, 2.6]}, "by_charge": {"+2": {"nearest_atoms_Å": {"As": [2.38, 2.38, 2.39, 2.4]}, "guest_off_its_site_Å": 0.03, "largest_move_of_a_host_atom_Å": 0.23, "the_cell's_moment_μB": 0, "highest_filled_orbital": {"eV": -0.54, "percent_on_the_guest": 1}, "lowest_empty_orbital": {"eV": 0.71, "percent_on_the_guest": 30}}, "+1": {"nearest_atoms_Å": {"As": [2.4, 2.4, 2.41, 2.41]}, "guest_off_its_site_Å": 0.08, "largest_move_of_a_host_atom_Å": 0.25, "the_cell's_moment_μB": 1, "moment_on_the_guest_μB": 0.45, "highest_filled_orbital": {"eV": -0.01, "percent_on_the_guest": 22}, "lowest_empty_orbital": {"eV": 1.02, "percent_on_the_guest": 32}}, "0": {"nearest_atoms_Å": {"As": [2.43, 2.43, 2.43, 2.43]}, "guest_off_its_site_Å": 0.01, "largest_move_of_a_host_atom_Å": 0.21, "the_cell's_moment_μB": 2, "moment_on_the_guest_μB": 1.02, "highest_filled_orbital": {"eV": 0.26, "percent_on_the_guest": 24}, "lowest_empty_orbital": {"eV": 1.24, "percent_on_the_guest": 32}}, "-1": {"nearest_atoms_Å": {"As": [2.46, 2.46, 2.46, 2.46]}, "guest_off_its_site_Å": 0.01, "largest_move_of_a_host_atom_Å": 0.15, "the_cell's_moment_μB": 3, "moment_on_the_guest_μB": 1.64, "highest_filled_orbital": {"eV": 0.45, "percent_on_the_guest": 26}, "lowest_empty_orbital": {"eV": 1.94, "percent_on_the_guest": 42}}, "-2": {"nearest_atoms_Å": {"As": [2.44, 2.44, 2.47, 2.47]}, "guest_off_its_site_Å": 0.2, "largest_move_of_a_host_atom_Å": 0.25, "the_cell's_moment_μB": 2, "moment_on_the_guest_μB": 1.22, "highest_filled_orbital": {"eV": 1.09, "percent_on_the_guest": 40}, "lowest_empty_orbital": {"eV": 2.54, "percent_on_the_guest": 32}}}}, "DD-RSH-CAM": {"moments_and_shares": "Hirshfeld's and Voronoi's, in our DFT code", "nearest_atoms_of_the_replaced_atom_Å": {"As": [2.61, 2.61, 2.61, 2.61]}, "by_charge": {"+2": {"nearest_atoms_Å": {"As": [2.37, 2.37, 2.38, 2.38]}, "guest_off_its_site_Å": 0.03, "largest_move_of_a_host_atom_Å": 0.25, "the_cell's_moment_μB": 0, "highest_filled_orbital": {"eV": -0.54, "percent_on_the_guest": 1}, "lowest_empty_orbital": {"eV": 0.87, "percent_on_the_guest": 28}}, "+1": {"nearest_atoms_Å": {"As": [2.39, 2.39, 2.41, 2.41]}, "guest_off_its_site_Å": 0.07, "largest_move_of_a_host_atom_Å": 0.26, "the_cell's_moment_μB": 1, "moment_on_the_guest_μB": 0.56, "highest_filled_orbital": {"eV": -0.08, "percent_on_the_guest": 18}, "lowest_empty_orbital": {"eV": 1.12, "percent_on_the_guest": 29}}, "0": {"nearest_atoms_Å": {"As": [2.43, 2.43, 2.43, 2.44]}, "guest_off_its_site_Å": 0.01, "largest_move_of_a_host_atom_Å": 0.22, "the_cell's_moment_μB": 2, "moment_on_the_guest_μB": 1.23, "highest_filled_orbital": {"eV": 0.15, "percent_on_the_guest": 18}, "lowest_empty_orbital": {"eV": 1.25, "percent_on_the_guest": 28}}, "-1": {"nearest_atoms_Å": {"As": [2.48, 2.48, 2.48, 2.48]}, "guest_off_its_site_Å": 0.0, "largest_move_of_a_host_atom_Å": 0.13, "the_cell's_moment_μB": 3, "moment_on_the_guest_μB": 1.83, "highest_filled_orbital": {"eV": 0.29, "percent_on_the_guest": 19}, "lowest_empty_orbital": {"eV": 2.23, "percent_on_the_guest": 41}}, "-2": {"nearest_atoms_Å": {"As": [2.45, 2.45, 2.48, 2.49]}, "guest_off_its_site_Å": 0.21, "largest_move_of_a_host_atom_Å": 0.25, "the_cell's_moment_μB": 2, "moment_on_the_guest_μB": 1.39, "highest_filled_orbital": {"eV": 0.97, "percent_on_the_guest": 37}, "lowest_empty_orbital": {"eV": 2.73, "percent_on_the_guest": 6}}}}}, "structure": {"host": {"relaxed_in": "r²SCAN", "relaxed_by": "our DFT code", "cell": {"a": 5.781}, "sites": [["In", "1a", 0, 0, 0], ["Al", "3c", 0, 0.5, 0.5], ["As", "4e", 0.2605, 0.2605, 0.2605]], "starting_structure": "an ordered model of a disordered alloy, made by putting other elements into a structure from the Materials Project or the Crystallography Open Database and relaxing it with the learned potential PET-OMat"}, "defect_in_r²SCAN": {"supercell_vectors_Å": [[-5.781, -5.781, 5.781], [-5.781, 5.781, 5.781], [-5.781, 0.0, -11.561]], "the_16_nearest_atoms_from_the_guest_by_charge_Å": {"+2": [["As", 1.4, 1.38, 1.38], ["As", -1.38, 1.38, -1.39], ["As", 1.4, -1.38, -1.39], ["As", -1.4, -1.39, 1.39], ["Al", 0.08, -2.87, 2.86], ["Al", -2.87, -2.87, -0.08], ["Al", -0.07, -2.87, -2.88], ["Al", 2.89, -2.87, 0.07], ["Al", -0.05, 2.88, 2.88], ["Al", -2.87, 0.06, 2.89], ["Al", -2.88, 2.88, 0.06], ["Al", -2.88, -0.07, -2.89], ["Al", 2.9, -0.07, 2.87], ["Al", 0.07, 2.88, -2.9], ["Al", 2.9, 2.88, -0.08], ["Al", 2.89, 0.06, -2.9]], "+1": [["As", 1.4, 1.43, 1.34], ["As", -1.41, 1.44, -1.34], ["As", 1.49, -1.27, -1.43], ["As", -1.49, -1.27, 1.43], ["Al", -0.04, -2.75, -2.84], ["Al", 0.04, -2.75, 2.84], ["Al", -2.9, -2.77, -0.03], ["Al", 2.9, -2.77, 0.03], ["Al", -2.89, 0.03, -2.85], ["Al", 2.89, 0.03, 2.85], ["Al", 0.03, 2.91, -2.85], ["Al", -0.03, 2.91, 2.85], ["Al", 2.89, 2.94, -0.06], ["Al", -2.89, 2.94, 0.07], ["Al", 2.92, 0.12, -2.92], ["Al", -2.92, 0.12, 2.92]], "0, not settled": [["As", -1.45, 1.33, -1.44], ["As", 1.44, 1.33, 1.44], ["As", -1.45, -1.33, 1.44], ["As", 1.45, -1.33, -1.45], ["Al", 0.02, -2.82, 2.85], ["Al", -2.86, -2.81, -0.02], ["Al", -0.02, -2.82, -2.85], ["Al", 2.86, -2.81, 0.01], ["Al", -2.86, 2.82, 0.02], ["Al", -0.01, 2.82, 2.86], ["Al", 0.01, 2.82, -2.86], ["Al", 2.86, 2.82, -0.02], ["Al", 2.91, -0.02, 2.9], ["Al", -2.91, -0.02, -2.91], ["Al", -2.92, 0.02, 2.92], ["Al", 2.92, 0.02, -2.92]], "-1": [["As", 1.42, 1.42, 1.42], ["As", 1.42, -1.42, -1.42], ["As", -1.42, 1.42, -1.42], ["As", -1.42, -1.42, 1.42], ["Al", -2.85, 0.02, -2.86], ["Al", 0.01, 2.86, 2.85], ["Al", 2.86, 0.02, 2.85], ["Al", -2.85, 2.86, -0.01], ["Al", -2.85, -2.86, 0.02], ["Al", -0.02, -2.86, 2.86], ["Al", 0.0, 2.86, -2.86], ["Al", 0.02, -2.86, -2.86], ["Al", 2.86, 2.86, 0.01], ["Al", 2.86, -2.86, -0.02], ["Al", -2.86, -0.01, 2.86], ["Al", 2.86, -0.01, -2.87]], "-2": [["As", 1.5, -1.22, -1.48], ["As", -1.5, -1.21, 1.49], ["As", -1.37, 1.53, -1.35], ["As", 1.36, 1.53, 1.37], ["Al", 0.04, -2.65, -2.85], ["Al", -0.05, -2.65, 2.86], ["Al", 2.86, -2.66, -0.04], ["Al", -2.87, -2.66, 0.06], ["Al", -2.84, 0.22, -2.82], ["Al", 2.83, 0.22, 2.84], ["Al", 2.9, 0.16, -2.89], ["Al", -0.03, 3.0, -2.81], ["Al", -2.91, 0.15, 2.91], ["Al", 0.02, 3.0, 2.83], ["Al", 2.82, 3.0, 0.03], ["Al", -2.83, 3.0, -0.01]]}}}, "notes": {"on all the methods": ["Charges from +2 to −4 were calculated, in a supercell of 48 atoms whose images lie 10.0 Å apart. There, at one mean-value k-point, away from Γ, VASP relaxed 55 defect structures with PBEsol, and then, with r²SCAN, the best at each charge that the defect held. A relaxation stops, often at its first step in the second functional, once it is predicted to gain under 4 meV more in the first or 8 meV in the second (16 after its first step), and that gain is counted. One that runs out of steps may have up to 50 meV left. The size correction (after Kumagai and Oba) uses a static permittivity of 11.2. Of the structures in PBEsol, 28 began from random distortions, at charges of +2, +1, 0, −1 and −2. Where PBEsol left other forms near the best there, the lowest few were relaxed in r²SCAN too. That stage found no clearly lower state that is counted.", "An electron that might trap itself beside it wasn't sought.", "Only the nearest neighbours are listed, so longer bonds may be left out.", "Every value leaves out spin–orbit coupling, which in r²SCAN narrows the host's gap by 0.10 eV (5%).", "The host was relaxed with its symmetry kept. On a coarser k-mesh that both codes took, VASP's gap with the supercell's PAW files differs from our DFT code's in HSE06 by +0.001 eV (+0.0%), and in DD-RSH-CAM by +0.015 eV (+0.7%).", "DD-RSH-CAM's share of exact exchange comes from the electronic permittivity in r²SCAN, and wasn't made self-consistent. Fitted to the screening in the random-phase approximation on r²SCAN's bands, its inverse range is 1.19 Å⁻¹.", "The search can still miss a lower structure. In 91 settled defects of a random sample, twelve further random starting structures at each charge that they held lowered the least energy at some Fermi level by over 0.1 eV in 11, in r²SCAN's first supercell. The median of those falls was 0.4 eV (17% of the gap), and the largest 1.9 eV. Counting unstable charges too, 27 of 424 states fell by over 0.1 eV. This record's values include no such further random structures.", "To scale any error here, 0.1 eV is 4.6% of this crystal's gap in HSE06. The tests and other runs of ours that the methods' notes cite mostly used earlier builds of the programs."], "on r²SCAN": ["Aligned by the mean electrostatic potential, HSE06's valence-band top lies 0.21 eV below r²SCAN's, and its conduction-band bottom 0.07 eV above r²SCAN's, whose gap is 1.87 eV with the supercell's settings. Unless it is said below, a deep level stays put while those edges move, so its depth changes by that edge's shift.", "With r²SCAN, VASP also relaxed the states that are stable or nearly so in a larger supercell, of 96 atoms whose images lie 14.2 Å apart, and corrected them likewise. That changed their energies by −0.24 eV at +2, −0.15 eV at +1, −0.04 eV at 0, −0.08 eV at −1 and +0.01 eV at −2. The results include those changes, while the structures and the relaxation that follows a capture are the first cell's. Any other charge takes the change of the nearest one that was repeated. Counting from the valence-band top, the first cell alone gave (+2/+1) at 0.10 eV; (+1/0) at 0.62 eV; (0/−1) at 1.08 eV; (−1/−2) at 2.01 eV. A still larger cell might move (+1/0) by up to as much again, either way.", "At a charge of 0, with two unpaired electrons and 70% of the atoms' spin on one Rh, it has 4 As at 2.44 Å, where In had 4 As at 2.61 Å. At a charge of −1, with three unpaired electrons and 72% of the atoms' spin on one Rh, it has 4 As at 2.46 Å, where In had 4 As at 2.61 Å. At a charge of +1, with one unpaired electron and 65% of the atoms' spin on one Rh, it has 4 As at 2.42 Å, where In had 4 As at 2.61 Å. At a charge of +2, it has 4 As at 2.40 Å, where In had 4 As at 2.61 Å. At a charge of −2, with two unpaired electrons and 77% of the atoms' spin on one Rh, it has 4 As at 2.43 to 2.46 Å, where In had 4 As at 2.61 Å.", "These energies put the crystal 11 meV per atom above its competing phases of other formulas, which is within the functional's error, so it is taken as level with them, which narrows the chemical potentials' range or fixes them.", "At a charge of 0 the defect can capture an electron from the conduction-band bottom, which frees 1.11 eV. The atoms then move, by 2.6 amu^½ Å in mass-weighted distance, and give 0.22 eV to phonons, so the emission peaks at 0.89 eV. Of that relaxation, 0.04 eV is the correction for the cell's size, mostly for the ions' polarisation beyond it. The motion and its forces are only those within the cell. By the forces that set off that motion, the phonons' mean energy is 29 meV, and so the Huang–Rhys factor is 7.6. That makes the band 0.19 eV wide at half its height in the cold, and 0.26 eV at 300 K. The two states' parabolas cross 0.91 eV up, which is the classical barrier to capture without light. Any error in HSE06's gap passes into these energies. Stiff modes rule the phonons' mean energy, so the Huang–Rhys factor is a lower bound. This isn't the light of a transition within Rh's own d or f shells, which wasn't calculated. In our tests of an earlier version of this method in GaN, emission peaks were 0.15 to 0.9 eV too low, or 4 to 26% of its gap.", "Where Rh has a partly filled d or f shell, its levels are less sure, since r²SCAN misplaces such a shell. The spin isn't settled, since in the first supercell, with no unpaired electrons the charge of 0 lies only about 0.07 eV higher than with two. That near the valence-band top, and at so high a charge, (+2/+1) may not lie in the gap at all, given the error of the correction for the cell's size. That near the conduction-band bottom, and at so high a charge, (−1/−2) may not lie in the gap at all, given the error of the correction for the cell's size.", "With the Fermi level at the valence-band top, the formation energy is 11.71 eV at a charge of −4. By these runs that charge is never stable, and in a larger cell the defect may not keep it.", "At a charge of −3, where it isn't stable, the last carriers may be the band's own, which only so small a cell holds near the defect. The size correction reaches 1.6 eV in the first supercell, so the energy at a charge of −3 is less sure. The level (+2/+1) lies inside r²SCAN's own valence band, and would leave the gap if it moved with that edge to HSE06's. The level (−1/−2) lies inside r²SCAN's own conduction band, and would leave the gap if it moved with that edge to HSE06's.", "The chemical potentials rest on energies at 0 K in r²SCAN, by our DFT code, of the elements, the host and any competing phases, each relaxed within its symmetry and searched for lower magnetic states in small cells. Those phases were picked from lists of known and predicted crystals by earlier calculations and learned potentials' estimates, so one may have been missed. Unmeasured cells that seem to be only the host with a little of the guest weren't counted."], "on HSE06": ["Our DFT code then relaxed the perfect cell and ten of the defect's structures in HSE06, on the same lattice. The perfect cell's atoms moved by up to 0.01 Å, which gained 0.00 eV, and the defect's structures were given the same moves beforehand. The valence-band top and the gap of 2.15 eV are HSE06's by our DFT code for the crystal's own cell, whose atoms were relaxed likewise, but on a k-mesh and with its symmetry kept. That hardly changed the gap.", "At each structure's end our DFT code searched for a lower electronic state, with the net spin free. The atoms were held in that search, so it can miss a state that is lower only once they have moved. For the states that count it found none more than 0.03 eV lower.", "With r²SCAN, VASP also relaxed the states that are stable or nearly so in a larger supercell, of 96 atoms whose images lie 14.2 Å apart, and corrected them likewise. That changed their energies by −0.24 eV at +2, −0.15 eV at +1, −0.04 eV at 0, −0.08 eV at −1 and +0.01 eV at −2. HSE06 wasn't run in that cell, and its energies at those charges are given the same changes. A still larger cell might move a level by up to as much again, either way. Any other charge takes the change of the nearest one that was repeated.", "As the Fermi level rises through the gap, the defect's charge goes from +2 to +1, then 0, then −1, then −2. (+2/+1) lies 0.06 eV above the valence-band top and 2.09 eV below the conduction-band bottom. (+1/0) lies 0.61 eV above the valence-band top and 1.55 eV below the conduction-band bottom. (0/−1) lies 0.90 eV above the valence-band top and 1.25 eV below the conduction-band bottom. (−1/−2) lies 2.04 eV above the valence-band top and 0.12 eV below the conduction-band bottom.", "Counting from the valence-band top, the study from r²SCAN's energies, in the same gap, has (+2/+1) at 0.20 eV; (+1/0) at 0.73 eV; (0/−1) at 1.04 eV; (−1/−2) at 2.10 eV.", "At a charge of 0, with two unpaired electrons and 51% of the atoms' spin on one Rh, it has 4 As at 2.43 Å, where In had 4 As at 2.60 Å. At a charge of +1, with one unpaired electron and 45% of the atoms' spin on one Rh, it has 4 As at 2.41 Å, where In had 4 As at 2.60 Å. At a charge of −1, with three unpaired electrons and 54% of the atoms' spin on one Rh, it has 4 As at 2.46 Å, where In had 4 As at 2.60 Å. At a charge of +2, it has 4 As at 2.39 Å, where In had 4 As at 2.60 Å. At a charge of −2, with two unpaired electrons and 61% of the atoms' spin on one Rh, it has 4 As at 2.44 to 2.47 Å, where In had 4 As at 2.60 Å.", "The defect's own relaxation in HSE06 gained 0.01 eV at +2, 0.01 eV at +1, 0.01 eV at 0, 0.01 eV at −1, 0.01 eV at −2, 0.01 eV at −3 and 0.01 eV at −4.", "At a charge of 0 the defect can capture an electron from the conduction-band bottom, which frees 1.25 eV. The atoms then move, by 2.8 amu^½ Å in mass-weighted distance, and give 0.24 eV to phonons, so the emission peaks at 1.01 eV. Of that relaxation, 0.05 eV is the correction for the cell's size, mostly for the ions' polarisation beyond it. The motion and its forces are only those within the cell. By the forces that set off that motion, the phonons' mean energy is 27 meV, and so the Huang–Rhys factor is 8.7. That makes the band 0.19 eV wide at half its height in the cold, and 0.27 eV at 300 K. The two states' parabolas cross 1.1 eV up, which is the classical barrier to capture without light. Any error in HSE06's gap passes into these energies. Stiff modes rule the phonons' mean energy, so the Huang–Rhys factor is a lower bound. This isn't the light of a transition within Rh's own d or f shells, which wasn't calculated. This hybrid's light, as it's calculated here, wasn't checked against measurement.", "Where Rh has a partly filled d or f shell, its levels are less sure, since its starting structures and spins come from semilocal functionals, and a hybrid too can misplace such a shell. That near the valence-band top, and at so high a charge, (+2/+1) may not lie in the gap at all, given the error of the correction for the cell's size. That near the conduction-band bottom, and at so high a charge, (−1/−2) may not lie in the gap at all, given the error of the correction for the cell's size."], "on DD-RSH-CAM": ["Our DFT code then relaxed the perfect cell and ten of the defect's structures in DD-RSH-CAM, on the same lattice. The perfect cell's atoms hardly moved. The valence-band top and the gap of 2.26 eV are DD-RSH-CAM's by our DFT code for the crystal's own cell, whose atoms were relaxed likewise, but on a k-mesh and with its symmetry kept. That hardly changed the gap. DD-RSH-CAM's share of exact exchange falls from 100% at short range to 11% at long range, which is the inverse of the crystal's electronic permittivity, and is half way between at 0.4 Å.", "At each structure's end our DFT code searched for a lower electronic state, with the net spin free. The atoms were held in that search, so it can miss a state that is lower only once they have moved. For the states that count it found none more than 0.03 eV lower.", "With r²SCAN, VASP also relaxed the states that are stable or nearly so in a larger supercell, of 96 atoms whose images lie 14.2 Å apart, and corrected them likewise. That changed their energies by −0.24 eV at +2, −0.15 eV at +1, −0.04 eV at 0, −0.08 eV at −1 and +0.01 eV at −2. DD-RSH-CAM wasn't run in that cell, and its energies at those charges are given the same changes. A still larger cell might move a level by up to as much again, either way. Any other charge takes the change of the nearest one that was repeated.", "As the Fermi level rises through the gap, the defect's charge goes from +2 to +1, then 0, then −1, then −2. (+2/+1) lies 0.08 eV above the valence-band top and 2.17 eV below the conduction-band bottom. (+1/0) lies 0.57 eV above the valence-band top and 1.68 eV below the conduction-band bottom. (0/−1) lies 0.81 eV above the valence-band top and 1.45 eV below the conduction-band bottom. (−1/−2) lies 2.12 eV above the valence-band top and 0.14 eV below the conduction-band bottom.", "Counting from the valence-band top, the study from r²SCAN's energies, in HSE06's gap of 2.2 eV, has (+2/+1) at 0.20 eV; (+1/0) at 0.73 eV; (0/−1) at 1.04 eV; (−1/−2) at 2.10 eV. That puts (+2/+1) 1.96 eV, (+1/0) 1.42 eV, (0/−1) 1.11 eV and (−1/−2) 0.05 eV below HSE06's conduction-band bottom.", "At a charge of 0, with two unpaired electrons and 61% of the atoms' spin on one Rh, it has 4 As at 2.44 Å, where In had 4 As at 2.61 Å. At a charge of +1, with one unpaired electron and 56% of the atoms' spin on one Rh, it has 4 As at 2.40 Å, where In had 4 As at 2.61 Å. At a charge of −1, with three unpaired electrons and 61% of the atoms' spin on one Rh, it has 4 As at 2.48 Å, where In had 4 As at 2.61 Å. At a charge of +2, it has 4 As at 2.38 Å, where In had 4 As at 2.61 Å. At a charge of −2, with two unpaired electrons and 69% of the atoms' spin on one Rh, it has 4 As at 2.45 to 2.49 Å, where In had 4 As at 2.61 Å.", "The defect's own relaxation in DD-RSH-CAM gained 0.01 eV at +2, 0.01 eV at +1, 0.00 eV at 0, 0.01 eV at −1, 0.02 eV at −2, 0.01 eV at −3 and 0.02 eV at −4.", "At a charge of 0 the defect can capture an electron from the conduction-band bottom, which frees 1.45 eV. The atoms then move, by 3.0 amu^½ Å in mass-weighted distance, and give 0.25 eV to phonons, so the emission peaks at 1.19 eV. Of that relaxation, 0.05 eV is the correction for the cell's size, mostly for the ions' polarisation beyond it. The motion and its forces are only those within the cell. By the forces that set off that motion, the phonons' mean energy is 27 meV, and so the Huang–Rhys factor is 9.5. That makes the band 0.19 eV wide at half its height in the cold, and 0.28 eV at 300 K. The two states' parabolas cross 1.4 eV up, which is the classical barrier to capture without light. Any error in DD-RSH-CAM's gap passes into these energies. Stiff modes rule the phonons' mean energy, so the Huang–Rhys factor is a lower bound. This isn't the light of a transition within Rh's own d or f shells, which wasn't calculated. This hybrid's light, as it's calculated here, wasn't checked against measurement.", "Where Rh has a partly filled d or f shell, its levels are less sure, since its starting structures and spins come from semilocal functionals, and a hybrid too can misplace such a shell. That near the valence-band top, and at so high a charge, (+2/+1) may not lie in the gap at all, given the error of the correction for the cell's size. That near the conduction-band bottom, and at so high a charge, (−1/−2) may not lie in the gap at all, given the error of the correction for the cell's size."]}, "run_times": ["HSE06 single point, with a search for lower states, in our DFT code, 2 runs (48 atoms): 190 to 388 s each on 8 vCPUs (AMD EPYC, Intel Xeon).", "HSE06 relaxation, with a search for lower states, in our DFT code, 11 runs (48 atoms): 118 to 2,255 s each on 8 vCPUs (AMD EPYC, Intel Xeon).", "HSE06 band edges of the host in our DFT code, 2 runs (8 atoms): 23 to 24 s each on 16 vCPUs (Intel Xeon).", "HSE06 relaxation of the host's own cell in our DFT code (8 atoms): 13 s on 8 vCPUs (AMD EPYC).", "DD-RSH-CAM single point, with a search for lower states, in our DFT code, 2 runs (48 atoms): 425 to 476 s each on 8 vCPUs (Intel Xeon).", "DD-RSH-CAM relaxation, with a search for lower states, in our DFT code, 11 runs (48 atoms): 200 to 1,764 s each on 8 vCPUs (AMD EPYC, Intel Xeon).", "DD-RSH-CAM band edges of the host in our DFT code, 2 runs (8 atoms): 14 to 15 s each on 16 vCPUs (AMD EPYC).", "DD-RSH-CAM relaxation of the host's own cell in our DFT code (8 atoms): 19 s on 8 vCPUs (AMD EPYC).", "HSE06 single point of a reference in our DFT code, 2 runs (1 atoms): 16 to 24 s each on 8 vCPUs (AMD EPYC).", "r²SCAN single point, with a search for lower states, in our DFT code, 6 runs (48 atoms): 49 to 151 s each on 8 vCPUs (AMD EPYC, Intel Xeon).", "r²SCAN single point of a reference in our DFT code, 2 runs (1 atoms): 5 to 12 s each on 8 vCPUs (AMD EPYC, Intel Xeon).", "G₀W₀ of the host in our DFT code (8 atoms): 15 s on 16 vCPUs (AMD EPYC).", "G₀W₀ of a doped supercell in our DFT code (48 atoms): 132 s on 16 vCPUs (Intel Xeon)."]}